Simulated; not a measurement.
{"series": "Ions by the loss of X from SiFCl2X, in the gas", "what_changes": "the ligand X", "about": "These values are gathered from the members' own records, and the series may have further members that aren't given here. A pair of members is compared in the methods that have both. The methods disagree on it if two put it in opposite orders, each by more than any stated margin, and it's otherwise too close to tell if one is within that margin. Signs are counted likewise. A percentage is null where the mean size is within the margin. Agreement between methods doesn't show that they're right.", "quantities": [{"quantity": "the threshold at 0 K of dissociative attachment, with the electron on what is lost, in eV", "methods_and_checks": ["A threshold is the least energy that an electron has to bring for the parts at rest, with no barrier or resonance calculated, and a negative one means that the step gives out energy. Single points in PySCF, in a triple-zeta basis with diffuse functions (quadruple zeta for CCSD(T)), on ωB97X-D3(BJ) structures, with a shared spin–orbit shift and, unless the value is vertical, zero-point energy. A member may never have been made. Each ion has the lowest form that any start reached. Other isomers weren't searched for, and may lie lower. Thresholds of attachment aren't checked against measurements."], "members": [{"member": "e⁻ + SiHFCl2 → SiFCl2 + H⁻ (X = H)", "ωB97M-V": 3.27, "PBE0-D3(BJ)": 3.21, "r²SCAN-D4": 3.11, "B2GP-PLYP-D3(BJ)": 3.42, "CCSD(T)": 3.33}, {"member": "e⁻ + SiFCl2Br → SiFCl2 + Br⁻ (X = Br)", "ωB97M-V": 0.8, "PBE0-D3(BJ)": 0.69, "r²SCAN-D4": 0.62, "B2GP-PLYP-D3(BJ)": 0.75, "CCSD(T)": 0.78}, {"member": "e⁻ + SiFCl2I → SiFCl2 + I⁻ (X = I)", "ωB97M-V": 0.26, "PBE0-D3(BJ)": 0.19, "r²SCAN-D4": 0.08, "B2GP-PLYP-D3(BJ)": 0.26, "CCSD(T)": 0.23}], "agreement": {"margin": 0.05, "all methods": {"on_each_member's_sign": {"agree": 3, "disagree": 0}, "on_each_pair's_order": {"agree": 3, "disagree": 0}}, "PBE0-D3(BJ) against ωB97M-V": {"on_each_member's_sign": {"agree": 3, "disagree": 0}, "on_each_pair's_order": {"agree": 3, "disagree": 0}, "mean_difference": -0.08, "mean_absolute_difference_as_percent_of_the_mean_size": 5.5, "mean_absolute_difference_in_changes_between_members_as_percent_of_their_mean_size": 1.7}, "r²SCAN-D4 against ωB97M-V": {"on_each_member's_sign": {"agree": 3, "disagree": 0}, "on_each_pair's_order": {"agree": 3, "disagree": 0}, "mean_difference": -0.173, "mean_absolute_difference_as_percent_of_the_mean_size": 12.0, "mean_absolute_difference_in_changes_between_members_as_percent_of_their_mean_size": 0.7}, "B2GP-PLYP-D3(BJ) against ωB97M-V": {"on_each_member's_sign": {"agree": 3, "disagree": 0}, "on_each_pair's_order": {"agree": 3, "disagree": 0}, "mean_difference": 0.0333, "mean_absolute_difference_as_percent_of_the_mean_size": 4.6, "mean_absolute_difference_in_changes_between_members_as_percent_of_their_mean_size": 6.6}, "CCSD(T) against ωB97M-V": {"on_each_member's_sign": {"agree": 3, "disagree": 0}, "on_each_pair's_order": {"agree": 3, "disagree": 0}, "mean_difference": 0.00333, "mean_absolute_difference_as_percent_of_the_mean_size": 2.5, "mean_absolute_difference_in_changes_between_members_as_percent_of_their_mean_size": 3.0}}}, {"quantity": "the threshold at 0 K of dissociative ionisation, in eV", "methods_and_checks": ["A threshold is the least energy that an electron has to bring for the parts at rest, with no barrier or resonance calculated, and a negative one means that the step gives out energy. Single points in PySCF, in a triple-zeta basis with diffuse functions (quadruple zeta for CCSD(T)), on ωB97X-D3(BJ) structures, with a shared spin–orbit shift and, unless the value is vertical, zero-point energy. A member may never have been made. Each ion has the lowest form that any start reached. Other isomers weren't searched for, and may lie lower. The check that follows covers only the members that are marked as within it. On 16 measured thresholds of dissociative ionisation (of halomethanes, three hydrides and three carbonyls), ωB97M-V is off by a mean of 0.25 eV (2.1%), which passes the limit of 3% that was set beforehand, as do its trends."], "members": [{"member": "e⁻ + SiHFCl2 → SiFCl2⁺ + H + 2 e⁻ (X = H)", "ωB97M-V": 12.08, "PBE0-D3(BJ)": 12.05, "r²SCAN-D4": 12.07, "B2GP-PLYP-D3(BJ)": 12.06, "CCSD(T)": 12.17}, {"member": "e⁻ + SiFCl2Br → SiFCl2⁺ + Br + 2 e⁻ (X = Br)", "ωB97M-V": 12.08, "PBE0-D3(BJ)": 12.21, "r²SCAN-D4": 12.23, "B2GP-PLYP-D3(BJ)": 12.11, "CCSD(T)": 12.16}, {"member": "e⁻ + SiFCl2I → SiFCl2⁺ + I + 2 e⁻ (X = I)", "ωB97M-V": 11.23, "PBE0-D3(BJ)": 11.41, "r²SCAN-D4": 11.36, "B2GP-PLYP-D3(BJ)": 11.3, "CCSD(T)": 11.29}], "agreement": {"margin": 0.05, "all methods": {"on_each_member's_sign": {"agree": 3, "disagree": 0}, "on_each_pair's_order": {"agree": 2, "disagree": 0, "too_close_to_tell": 1}}, "PBE0-D3(BJ) against ωB97M-V": {"on_each_member's_sign": {"agree": 3, "disagree": 0}, "on_each_pair's_order": {"agree": 2, "disagree": 0, "too_close_to_tell": 1}, "mean_difference": 0.0933, "mean_absolute_difference_as_percent_of_the_mean_size": 1.0, "mean_absolute_difference_in_changes_between_members_as_percent_of_their_mean_size": 24.7}, "r²SCAN-D4 against ωB97M-V": {"on_each_member's_sign": {"agree": 3, "disagree": 0}, "on_each_pair's_order": {"agree": 2, "disagree": 0, "too_close_to_tell": 1}, "mean_difference": 0.09, "mean_absolute_difference_as_percent_of_the_mean_size": 0.8, "mean_absolute_difference_in_changes_between_members_as_percent_of_their_mean_size": 18.8}, "B2GP-PLYP-D3(BJ) against ωB97M-V": {"on_each_member's_sign": {"agree": 3, "disagree": 0}, "on_each_pair's_order": {"agree": 2, "disagree": 0, "too_close_to_tell": 1}, "mean_difference": 0.0267, "mean_absolute_difference_as_percent_of_the_mean_size": 0.3, "mean_absolute_difference_in_changes_between_members_as_percent_of_their_mean_size": 10.6}, "CCSD(T) against ωB97M-V": {"on_each_member's_sign": {"agree": 3, "disagree": 0}, "on_each_pair's_order": {"agree": 2, "disagree": 0, "too_close_to_tell": 1}, "mean_difference": 0.0767, "mean_absolute_difference_as_percent_of_the_mean_size": 0.6, "mean_absolute_difference_in_changes_between_members_as_percent_of_their_mean_size": 3.5}}}, {"quantity": "the threshold at 0 K of dissociative attachment, with the electron on what remains, in eV", "methods_and_checks": ["A threshold is the least energy that an electron has to bring for the parts at rest, with no barrier or resonance calculated, and a negative one means that the step gives out energy. Single points in PySCF, in a triple-zeta basis with diffuse functions (quadruple zeta for CCSD(T)), on ωB97X-D3(BJ) structures, with a shared spin–orbit shift and, unless the value is vertical, zero-point energy. A member may never have been made. Each ion has the lowest form that any start reached. Other isomers weren't searched for, and may lie lower. Thresholds of attachment aren't checked against measurements."], "members": [{"member": "e⁻ + SiHFCl2 → SiFCl2⁻ + H (X = H)", "ωB97M-V": 1.12, "PBE0-D3(BJ)": 1.12, "r²SCAN-D4": 1.23, "B2GP-PLYP-D3(BJ)": 1.2, "CCSD(T)": 1.26}, {"member": "e⁻ + SiFCl2Br → SiFCl2⁻ + Br (X = Br)", "ωB97M-V": 1.11, "PBE0-D3(BJ)": 1.28, "r²SCAN-D4": 1.38, "B2GP-PLYP-D3(BJ)": 1.26, "CCSD(T)": 1.24}, {"member": "e⁻ + SiFCl2I → SiFCl2⁻ + I (X = I)", "ωB97M-V": 0.27, "PBE0-D3(BJ)": 0.48, "r²SCAN-D4": 0.52, "B2GP-PLYP-D3(BJ)": 0.45, "CCSD(T)": 0.38}], "agreement": {"margin": 0.05, "all methods": {"on_each_member's_sign": {"agree": 3, "disagree": 0}, "on_each_pair's_order": {"agree": 2, "disagree": 0, "too_close_to_tell": 1}}, "PBE0-D3(BJ) against ωB97M-V": {"on_each_member's_sign": {"agree": 3, "disagree": 0}, "on_each_pair's_order": {"agree": 2, "disagree": 0, "too_close_to_tell": 1}, "mean_difference": 0.127, "mean_absolute_difference_as_percent_of_the_mean_size": 15.2, "mean_absolute_difference_in_changes_between_members_as_percent_of_their_mean_size": 24.7}, "r²SCAN-D4 against ωB97M-V": {"on_each_member's_sign": {"agree": 3, "disagree": 0}, "on_each_pair's_order": {"agree": 2, "disagree": 0, "too_close_to_tell": 1}, "mean_difference": 0.21, "mean_absolute_difference_as_percent_of_the_mean_size": 25.2, "mean_absolute_difference_in_changes_between_members_as_percent_of_their_mean_size": 18.8}, "B2GP-PLYP-D3(BJ) against ωB97M-V": {"on_each_member's_sign": {"agree": 3, "disagree": 0}, "on_each_pair's_order": {"agree": 2, "disagree": 0, "too_close_to_tell": 1}, "mean_difference": 0.137, "mean_absolute_difference_as_percent_of_the_mean_size": 16.4, "mean_absolute_difference_in_changes_between_members_as_percent_of_their_mean_size": 11.8}, "CCSD(T) against ωB97M-V": {"on_each_member's_sign": {"agree": 3, "disagree": 0}, "on_each_pair's_order": {"agree": 2, "disagree": 0, "too_close_to_tell": 1}, "mean_difference": 0.127, "mean_absolute_difference_as_percent_of_the_mean_size": 15.2, "mean_absolute_difference_in_changes_between_members_as_percent_of_their_mean_size": 3.5}}}]}